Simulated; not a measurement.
{"material": "amorphous Mg₀.₈Al₀.₂O₁.₁ on Si", "family": "amorphous insulators on silicon, germanium and other cubic channels", "design": {"channel": "Si", "host": "Mg", "guest": "Al", "share": 0.2, "nitrogen": 0}, "what": "one cell of amorphous Mg₀.₈Al₀.₂O₁.₁", "formula": "Al12Mg48O66", "method": "Quenched from the melt with the learned potential PET-MAD, which also gave the vibrations, and relaxed with its cell in r²SCAN (our DFT code). The gap with vibrations is from one snapshot, so its difference from the gap at rest is noisy. A gap is at Γ. It passes over one filled level for every 20 anions, and up to as many empty ones that are spread over fewer than ten atoms. The optical permittivity is from r²SCAN in VASP.", "check_against_measurements": {"summary": "This method failed its check, against internal photoemission from one group on 12 channels and photoemission from seven groups on silicon. Between channels, a change in the insulator's conduction edge over the channel's valence edge was 0.68 eV off (root mean square), where 0.5 was allowed and predicting no change gives 0.70. A change of insulator was 0.69 eV off for electrons, against 0.64, and 0.87 for holes, against 0.92. Without silica, both were about twice as far off as predicting no change. Against internal photoemission, the conduction edges of insulators other than silica lay 0.5 eV too low on silicon, on average, and 0.5 eV too high on germanium. Barriers for holes were 0.7 eV too high on average, and Al₂O₃'s and HfO₂'s on silicon 0.9 to 2.3 eV too high. Nine of the alloy channels weren't compared, SiGe among them. The channel's gap, which the barrier for electrons subtracts, is unchecked, as are the density, the permittivity and the bonds.", "properties": {}}, "caveats": ["By our own rule, a cell is partly crystallised if its cations' strongest Bragg peak is over half a perfect crystal's. Glassy ones have 0.15 to 0.4 of it, and some lie between.", "The hybrid's gaps of these glasses can miss those of real films by about 2 eV either way. Silica's is 9.9 eV against a measured 8.9 (Afanas'ev and Stesmans, 2000)."], "quench_ps": 14.1, "partly_crystallised": false, "density_g_cm3": 2.918, "optical_permittivity_zz": 2.826, "gap_ev": {"r2scan": 3.578, "hse06": 4.56, "dielectric_dependent_pbe0": 6.281, "dielectric_dependent_pbe0_with_vibrations": 6.13}, "cations": {"Al": {"anions_around": 4.167, "median_bond_angstrom": 1.78}, "Mg": {"anions_around": 4.562, "median_bond_angstrom": 2.02}}, "largest_force_left_ev_angstrom": 0.054, "structure_from_learned_potential": {"lattice_angstrom": [[11.303, 0.0, 0.0], [0.0, 11.303, 0.0], [0.0, 0.0, 11.303]], "sites_fractional": [["O", 0.8897, 0.76, 0.523], ["Mg", 0.695, 0.5414, 0.8471], ["O", 0.4696, 0.6946, 0.657], ["Mg", 0.1393, 0.5065, 0.0673], ["O", 0.1679, 0.9138, 0.9733], ["O", 0.3792, 0.175, 0.6335], ["O", 0.4328, 0.7908, 0.9244], ["O", 0.1659, 0.7362, 0.3192], ["Al", 0.9535, 0.9209, 0.7847], ["Mg", 0.905, 0.5136, 0.975], ["O", 0.704, 0.4654, 0.1818], ["O", 0.7747, 0.1703, 0.788], ["O", 0.7682, 0.4091, 0.9509], ["O", 0.3861, 0.0555, 0.9281], ["Mg", 0.5506, 0.1031, 0.977], ["O", 0.115, 0.4049, 0.4525], ["Mg", 0.6892, 0.6317, 0.1172], ["O", 0.0942, 0.2122, 0.2898], ["Al", 0.1683, 0.1181, 0.1918], ["Mg", 0.1239, 0.5657, 0.3695], ["Al", 0.9936, 0.4624, 0.7629], ["Mg", 0.9899, 0.2677, 0.1389], ["Mg", 0.2127, 0.2467, 0.6803], ["Mg", 0.0678, 0.2666, 0.8968], ["Mg", 0.6956, 0.9411, 0.764], ["Al", 0.4317, 0.0739, 0.7555], ["O", 0.0599, 0.0067, 0.1765], ["Mg", 0.2116, 0.3311, 0.3367], ["Mg", 0.8419, 0.8245, 0.0503], ["Mg", 0.6567, 0.1432, 0.6544], ["O", 0.899, 0.9486, 0.9326], ["O", 0.5485, 0.0544, 0.1495], ["O", 0.5228, 0.1996, 0.8183], ["O", 0.4563, 0.5622, 0.1792], ["Mg", 0.3347, 0.6734, 0.2509], ["O", 0.4284, 0.7219, 0.3935], ["O", 0.0149, 0.3101, 0.7224], ["O", 0.9816, 0.4453, 0.1238], ["O", 0.3118, 0.0745, 0.2036], ["Mg", 0.6603, 0.4492, 0.5804], ["Mg", 0.218, 0.0289, 0.8515], ["O", 0.4, 0.2998, 0.1111], ["O", 0.6926, 0.7698, 0.7738], ["O", 0.7858, 0.0053, 0.1973], ["Mg", 0.8145, 0.9271, 0.5157], ["Mg", 0.4486, 0.1864, 0.2324], ["Mg", 0.8629, 0.6851, 0.6887], ["Mg", 0.1925, 0.4767, 0.5836], ["O", 0.6089, 0.2815, 0.5717], ["Mg", 0.1193, 0.7011, 0.6545], ["O", 0.8306, 0.2744, 0.2057], ["O", 0.6346, 0.8194, 0.5202], ["O", 0.5545, 0.003, 0.6847], ["Mg", 0.8577, 0.44, 0.279], ["O", 0.6748, 0.9928, 0.926], ["Mg", 0.4684, 0.3273, 0.7054], ["O", 0.9533, 0.9743, 0.4001], ["O", 0.3533, 0.2412, 0.3899], ["Mg", 0.5545, 0.975, 0.5028], ["Mg", 0.4164, 0.5984, 0.5247], ["O", 0.9456, 0.8173, 0.201], ["Mg", 0.121, 0.7495, 0.9092], ["Mg", 0.0289, 0.133, 0.4336], ["Mg", 0.6696, 0.3007, 0.8517], ["O", 0.001, 0.7745, 0.7756], ["O", 0.602, 0.6185, 0.9663], ["Mg", 0.7415, 0.2355, 0.4485], ["O", 0.8466, 0.9676, 0.6838], ["Al", 0.7967, 0.1025, 0.9347], ["O", 0.8482, 0.654, 0.0493], ["O", 0.1069, 0.676, 0.0662], ["O", 0.7024, 0.0662, 0.4979], ["O", 0.236, 0.4733, 0.2288], ["O", 0.3115, 0.506, 0.9956], ["O", 0.7993, 0.4241, 0.4506], ["Mg", 0.3467, 0.9068, 0.017], ["O", 0.5166, 0.4769, 0.4586], ["O", 0.1404, 0.8368, 0.5482], ["O", 0.5986, 0.2436, 0.3145], ["Mg", 0.5038, 0.3078, 0.4416], ["Al", 0.3621, 0.4464, 0.1328], ["Mg", 0.8107, 0.6237, 0.4429], ["O", 0.934, 0.1763, 0.9807], ["Al", 0.7455, 0.3474, 0.0886], ["O", 0.2202, 0.2038, 0.8429], ["O", 0.0405, 0.5412, 0.6394], ["O", 0.3814, 0.9875, 0.4467], ["O", 0.6907, 0.2073, 0.0253], ["Mg", 0.0338, 0.0317, 0.0057], ["Mg", 0.3107, 0.2096, 0.9905], ["Al", 0.3239, 0.1251, 0.4925], ["O", 0.1726, 0.1265, 0.5373], ["Mg", 0.3671, 0.7839, 0.7641], ["Al", 0.5806, 0.7611, 0.3835], ["Al", 0.6202, 0.7213, 0.643], ["Mg", 0.9215, 0.1564, 0.6874], ["O", 0.229, 0.6762, 0.7914], ["O", 0.6748, 0.6563, 0.3234], ["O", 0.3139, 0.9572, 0.7271], ["Mg", 0.6986, 0.1571, 0.2044], ["Al", 0.9264, 0.9607, 0.2493], ["Mg", 0.9571, 0.3804, 0.5234], ["O", 0.2447, 0.6172, 0.5128], ["Mg", 0.4026, 0.9432, 0.2734], ["O", 0.9074, 0.2129, 0.5215], ["O", 0.5713, 0.8975, 0.3121], ["Mg", 0.022, 0.8039, 0.4205], ["Mg", 0.2732, 0.7846, 0.4563], ["O", 0.1462, 0.2012, 0.0605], ["Al", 0.6439, 0.9334, 0.1804], ["Mg", 0.9657, 0.6483, 0.1743], ["O", 0.0809, 0.4551, 0.8964], ["O", 0.6711, 0.8116, 0.0937], ["Mg", 0.439, 0.6332, 0.0023], ["Mg", 0.2515, 0.5077, 0.8331], ["O", 0.8695, 0.5461, 0.8014], ["O", 0.0613, 0.0321, 0.7594], ["Mg", 0.1444, 0.8232, 0.1599], ["Mg", 0.5841, 0.5075, 0.3002], ["Mg", 0.1689, 0.978, 0.6281], ["O", 0.719, 0.6088, 0.6021], ["O", 0.2985, 0.4057, 0.6964], ["O", 0.9512, 0.5838, 0.3343], ["Mg", 0.607, 0.7903, 0.9315], ["O", 0.3298, 0.8249, 0.1666], ["O", 0.6029, 0.4305, 0.7532]]}, "structure_after_r2scan": {"lattice_angstrom": [[11.181, 0.11, -0.095], [0.11, 11.416, -0.052], [-0.095, -0.052, 11.353]], "sites_fractional": [["O", 0.8925, 0.7558, 0.5293], ["Mg", 0.6901, 0.5415, 0.8478], ["O", 0.4636, 0.7019, 0.651], ["Mg", 0.1397, 0.5062, 0.066], ["O", 0.1684, 0.9174, 0.9718], ["O", 0.377, 0.1757, 0.6347], ["O", 0.4278, 0.795, 0.9274], ["O", 0.1652, 0.7367, 0.322], ["Al", 0.955, 0.9237, 0.7879], ["Mg", 0.9057, 0.515, 0.9718], ["O", 0.7072, 0.4691, 0.1808], ["O", 0.778, 0.1737, 0.786], ["O", 0.7682, 0.4127, 0.9502], ["O", 0.386, 0.0601, 0.9278], ["Mg", 0.5526, 0.1082, 0.9744], ["O", 0.1122, 0.4024, 0.4532], ["Mg", 0.6906, 0.6352, 0.1167], ["O", 0.0956, 0.2096, 0.2888], ["Al", 0.1725, 0.1133, 0.1946], ["Mg", 0.1255, 0.5618, 0.3662], ["Al", 0.9922, 0.4655, 0.7593], ["Mg", 0.9943, 0.2689, 0.1375], ["Mg", 0.2107, 0.249, 0.679], ["Mg", 0.0601, 0.2683, 0.8909], ["Mg", 0.6945, 0.9397, 0.7666], ["Al", 0.429, 0.0755, 0.7567], ["O", 0.0634, 0.0034, 0.182], ["Mg", 0.2099, 0.3296, 0.3362], ["Mg", 0.8426, 0.8266, 0.0449], ["Mg", 0.6509, 0.1433, 0.6587], ["O", 0.9033, 0.9538, 0.9345], ["O", 0.5553, 0.0603, 0.1428], ["O", 0.5235, 0.2012, 0.8159], ["O", 0.4537, 0.5611, 0.1809], ["Mg", 0.3322, 0.6721, 0.2536], ["O", 0.4311, 0.7268, 0.3919], ["O", 0.0083, 0.315, 0.7122], ["O", 0.984, 0.4451, 0.1212], ["O", 0.3169, 0.0647, 0.2067], ["Mg", 0.6635, 0.4481, 0.5793], ["Mg", 0.2154, 0.0319, 0.8512], ["O", 0.3981, 0.2969, 0.1139], ["O", 0.688, 0.7699, 0.7746], ["O", 0.7879, 0.0071, 0.2017], ["Mg", 0.8132, 0.9232, 0.5185], ["Mg", 0.4507, 0.1787, 0.2319], ["Mg", 0.8562, 0.689, 0.694], ["Mg", 0.1949, 0.4787, 0.5809], ["O", 0.6091, 0.2814, 0.5704], ["Mg", 0.1107, 0.7057, 0.6665], ["O", 0.8344, 0.2773, 0.203], ["O", 0.6354, 0.8209, 0.52], ["O", 0.5522, 0.0024, 0.688], ["Mg", 0.8614, 0.44, 0.2818], ["O", 0.6788, 0.9998, 0.9241], ["Mg", 0.4677, 0.3274, 0.703], ["O", 0.9557, 0.9667, 0.402], ["O", 0.3536, 0.239, 0.3908], ["Mg", 0.5516, 0.9745, 0.5094], ["Mg", 0.4244, 0.5975, 0.5191], ["O", 0.9469, 0.8175, 0.194], ["Mg", 0.125, 0.7528, 0.9146], ["Mg", 0.0285, 0.1276, 0.4283], ["Mg", 0.671, 0.3031, 0.8512], ["O", 0.9978, 0.7764, 0.7842], ["O", 0.5964, 0.6194, 0.9678], ["Mg", 0.7368, 0.223, 0.4495], ["O", 0.844, 0.9633, 0.6861], ["Al", 0.7986, 0.1066, 0.9317], ["O", 0.8473, 0.656, 0.0444], ["O", 0.1097, 0.6751, 0.0671], ["O", 0.6991, 0.0624, 0.5047], ["O", 0.2347, 0.4698, 0.2282], ["O", 0.3107, 0.5033, 0.9961], ["O", 0.8051, 0.4279, 0.4538], ["Mg", 0.3469, 0.9139, 0.0236], ["O", 0.5221, 0.476, 0.4524], ["O", 0.1447, 0.8297, 0.5564], ["O", 0.6028, 0.2382, 0.315], ["Mg", 0.5056, 0.3093, 0.4363], ["Al", 0.3625, 0.4442, 0.1336], ["Mg", 0.8138, 0.62, 0.4467], ["O", 0.9351, 0.1794, 0.9796], ["Al", 0.7493, 0.352, 0.0869], ["O", 0.2139, 0.206, 0.8408], ["O", 0.0496, 0.5462, 0.6465], ["O", 0.3801, 0.9881, 0.4511], ["O", 0.692, 0.2146, 0.0217], ["Mg", 0.0369, 0.0358, 0.0116], ["Mg", 0.3084, 0.2122, 0.9883], ["Al", 0.3235, 0.1265, 0.4932], ["O", 0.1708, 0.1253, 0.5352], ["Mg", 0.3642, 0.7875, 0.766], ["Al", 0.5838, 0.7658, 0.3812], ["Al", 0.616, 0.7247, 0.641], ["Mg", 0.9199, 0.1514, 0.6818], ["O", 0.2305, 0.6771, 0.7957], ["O", 0.6773, 0.6591, 0.3222], ["O", 0.3129, 0.9603, 0.7285], ["Mg", 0.7025, 0.1609, 0.197], ["Al", 0.929, 0.9566, 0.2506], ["Mg", 0.9582, 0.3679, 0.5269], ["O", 0.2536, 0.6041, 0.4962], ["Mg", 0.3957, 0.9306, 0.2836], ["O", 0.9057, 0.2049, 0.5162], ["O", 0.5711, 0.8991, 0.3082], ["Mg", 0.0231, 0.7986, 0.4268], ["Mg", 0.2735, 0.7733, 0.4628], ["O", 0.1486, 0.1903, 0.0617], ["Al", 0.6451, 0.9378, 0.1799], ["Mg", 0.965, 0.6487, 0.1724], ["O", 0.0781, 0.4528, 0.8944], ["O", 0.6713, 0.8165, 0.0914], ["Mg", 0.4317, 0.6379, 0.0071], ["Mg", 0.2489, 0.5077, 0.8328], ["O", 0.8658, 0.5473, 0.798], ["O", 0.0593, 0.0328, 0.7533], ["Mg", 0.1422, 0.8211, 0.1635], ["Mg", 0.5874, 0.5125, 0.298], ["Mg", 0.1706, 0.9779, 0.6246], ["O", 0.7134, 0.6102, 0.6008], ["O", 0.2969, 0.4046, 0.6976], ["O", 0.9516, 0.5866, 0.3317], ["Mg", 0.6023, 0.7876, 0.9321], ["O", 0.3281, 0.8195, 0.1658], ["O", 0.6024, 0.4307, 0.7506]]}, "run_times": ["r²SCAN and HSE06 on the channel's crystal in our DFT code (8 atoms): 26 s on 16 vCPUs (Intel Xeon).", "melt, quench and vibrations of the glass with PET-MAD, 6 runs (126 atoms): 2,616 to 4,400 s each on 4 vCPUs (AMD EPYC).", "r²SCAN relaxation of the glass in our DFT code, 6 runs (126 atoms): 61 to 354 s each on 16 vCPUs (AMD EPYC, Intel Xeon).", "levels of the glass in our DFT code, once with HSE06 and twice with dielectric-dependent PBE0, 6 runs (126 atoms): 252 to 393 s each on 16 vCPUs (AMD EPYC, Intel Xeon).", "melt and quench of the insulator on the channel with PET-MAD, 10 runs (251 atoms): 1,378 to 1,788 s each on 16 vCPUs (AMD EPYC).", "r²SCAN relaxation of the stack in our DFT code, 10 runs (251 atoms): 93 to 229 s each on 16 vCPUs (AMD EPYC, Intel Xeon)."]}